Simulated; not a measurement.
{"formula": "NpSnCl6", "space_group": "R-3", "property": "relaxed structure and formation energy", "method": {"name": "r²SCAN+rVV10", "program": "dft", "known_error": "On compounds of Pa to Cm in our tests, with or without rVV10, it missed over 50 measured formation enthalpies by 0.07 to 0.08 eV per atom and 147 volumes by 2.2% on average."}, "notes": ["A learned potential took the relaxation's first steps, and DFT finished it. No distortion of lower symmetry was looked for, except any that an order of spins or orbitals brings, so the crystal may be unstable against one.", "The values with spin–orbit coupling rest on a further run, with no atom moved and the spins started along c. All the others leave it out. With Pa to Cm we haven't tested the coupling's effect on the formation energy against measurement, and it can differ much between functionals and between programs.", "The hull is built from a list of measured and predicted phases of these elements, in the same method. Most of those were relaxed by a learned potential and then loosely by DFT, which in a few left the potential's cell as it was.", "In our tests the cohesive energies of Th to Cm missed by up to 1 eV per atom.", "The formation energy is relative to α-Np, grey Sn and Cl₂ molecules.", "Our list of phases has no other structure of this formula, so none was compared.", "A partly filled 5f shell has several states in r²SCAN, and a calculation can end in one that is up to 0.1 eV per atom above the lowest, with another gap and another ranking of the magnetic orders.", "The moments on neptunium are the spins alone, without the orbital moment, which opposes the spin and is usually as large or larger. The real moments on neptunium, and their order, may be quite different, or they may vanish.", "Neptunium has no stable isotope, so this crystal is radioactive.", "r²SCAN+rVV10 can choose the wrong magnetic order, or give one to a crystal that really has none."], "caution": "Some of these results are doubtful; see the notes after them.", "structure": {"cell": {"a": 6.567, "c": 18.584}, "sites": [["Np", "3a", 0, 0, 0], ["Sn", "3b", 0, 0, 0.5], ["Cl", "18f", 0.0216, 0.3359, 0.9192]], "relaxed_in": "r²SCAN+rVV10", "before_relaxation": {"source": "a calculated one from the Open Quantum Materials Database", "space_group": "R-3", "cell": {"a": 6.732, "c": 18.671}, "sites": [["Np", "3a", 0, 0, 0], ["Sn", "3b", 0, 0, 0.5], ["Cl", "18f", 0.0079, 0.3227, 0.9195]]}}, "values": {"formation_energy_eV_per_atom": -1.812, "energy_above_hull_meV_per_atom": 53, "cohesive_energy_eV_per_atom": 3.84, "band_gap_eV": 1.27, "gap_is_direct": false, "least_direct_gap_eV": 1.45, "density_g_per_cm3": 4.08, "volume_Å3_per_atom": 28.92, "magnetic_order": "ferromagnetic", "kind_of_order_is_decided_in_this_method": false, "net_moment_μB_per_formula_unit": 3.0, "formation_energy_with_spin_orbit_eV_per_atom": -1.804, "band_gap_with_spin_orbit_eV": 1.19, "dimensions_of_bonding": 3, "is_polar": false, "nearest_neighbours_Å": {"Np–Cl": 2.61, "Sn–Cl": 2.82}, "neighbours": {"Np": "6 Cl at 2.61 Å [NpCl₆ octahedron]", "Sn": "6 Cl at 2.82 Å [SnCl₆ octahedron]", "Cl": "1 Np at 2.61 Å and 1 Sn at 2.82 Å"}, "lowest_mixture_of_other_formulas": [{"formula": "NpCl3", "space_group": "P6_3/m", "share_of_atoms": 0.5, "formation_energy_eV_per_atom": -2.533, "structure_is_from": "the Materials Project"}, {"formula": "SnCl4", "space_group": "P2_1/c", "share_of_atoms": 0.312, "formation_energy_eV_per_atom": -1.183, "structure_is_from": "the Materials Project"}, {"formula": "SnCl2", "space_group": "Pnma", "share_of_atoms": 0.188, "formation_energy_eV_per_atom": -1.218, "structure_is_from": "the Materials Project"}], "energy_above_that_mixture_meV_per_atom": 53}, "notes_on_the_results": {"notes": ["The lowest orders that were compared lie within 1 meV per magnetic atom of each other, so in this method the crystal would order only below about 10 K, if at all, unless other pairs of spins couple more strongly.", "Through its 6 Cl, Np shares corners with 6 Sn. Through its 6 Cl, Sn shares corners with 6 Np.", "The magnetic order is undecided, since the lowest states are too close to rank with confidence.", "The gap depends on the order: in r²SCAN+rVV10 and on the same k-points, another state, with opposed spins and no net moment, has a gap that is 0.09 eV wider.", "The band gap is indirect, from the zone-boundary point k = (0, 0, 1.5) to the zone-boundary point k = (0, 0.5, 1). Both edges of the gap belong to the majority spin. The least direct gap within one spin lies at a point near k = (0.19, 0, 1.23). r²SCAN puts the filled 5f levels of neptunium too high and the empty ones too low, so the real gap may be much wider than r²SCAN's, as it was by 1.5 to 2 eV in our tests of three dioxides. Here k is in the reciprocal axes of the conventional cell."]}, "run_times": {"relaxation_and_ground_state": ["The learned potential PET-OMat, first guess at the structure, which DFT may not use (8 atoms): 8 s on 4 vCPUs (Intel Xeon).", "r²SCAN+rVV10 single point, 5 runs: from 17 s (8 atoms, 50 k-points, light settings) to 56 s (8 atoms, 50 k-points, spin-polarised) on 4 vCPUs (AMD EPYC), summing to 3.0 min.", "r²SCAN+rVV10 single point, 5 runs (spin-polarised): from 27 s (8 atoms, 200 k-points) to 3.1 min (16 atoms, 100 k-points) on 16 vCPUs, summing to 5.2 min.", "r²SCAN+rVV10 relaxation (8 atoms, 50 k-points, spin-polarised, 6 steps): 74 s on 16 vCPUs (Intel Xeon).", "r²SCAN+rVV10 single point with band energies, 2 runs (8 atoms, 200 k-points, spin-polarised): 24 s (bands at 64 k-points) and 35 s (bands at 61 k-points) on 16 vCPUs (AMD EPYC).", "r²SCAN+rVV10 single point with band energies (8 atoms, 3×3×3 k-mesh, bands at 16 k-points, spin-polarised): 51 s on 4 vCPUs (AMD EPYC).", "r²SCAN+rVV10+SOC single point with band energies (8 atoms, 3×3×3 k-mesh, bands at 16 k-points): 86 s on 16 vCPUs (Intel Xeon).", "Together these used 2.6 vCPU-hours."]}}